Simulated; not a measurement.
{"formula": "Bi2Fe2O7", "space_group": "Fd-3m", "property": "magnetic ordering temperature, exchange couplings and magnons", "method": {"name": "r²SCAN linear response, with a classical Monte Carlo", "program": "The DFT code and UppASD 6.0.2"}, "notes": ["These values belong to the calculated collinear order, which may well not be the real one, and another order would have others.", "The spins are turned slightly, with all the electrons free to relax, and the energy is mapped on E = −Σ J e·e over pairs of unit vectors, so a positive J favours parallel spins.", "The response leaves out the U with which the crystal was relaxed.", "The model leaves out anisotropy, which can hold a collinear order against a small gain.", "The Curie–Weiss temperature is much rougher than an ordering temperature, and can have the wrong sign where couplings compete.", "A coupling's neighbours are the number of such pairs that an atom of its first site has, on average.", "An element's sites are numbered as they come in the structure.", "The values leave out spin–orbit coupling.", "The remaining notes are on the crystal's structure and ground state.", "r²SCAN+U can choose the wrong magnetic order, or give one to a crystal that really has none."], "caution": "Some of these results are doubtful; see the notes after them.", "values": {"curie_temperature_K": null, "mean_field_temperature_K": null, "curie_weiss_temperature_K": -48, "model_keeps_the_order": false, "magnon_bandwidth_meV": null, "mean_spins_with_what_they_induce_μB": {"Fe": 4.0}, "chief_couplings": [{"pair": "Fe–Fe", "distance_Å": 3.63, "neighbours": 6, "J_meV": 1.12}, {"pair": "Fe–Fe", "distance_Å": 6.28, "neighbours": 12, "J_meV": 0.82}, {"pair": "Fe–Fe", "distance_Å": 7.25, "neighbours": 6, "J_meV": -3.24}, {"pair": "Fe–Fe", "distance_Å": 7.25, "neighbours": 6, "J_meV": -0.8}, {"pair": "Fe–Fe", "distance_Å": 8.11, "neighbours": 12, "J_meV": 0.05}, {"pair": "Fe–Fe", "distance_Å": 9.59, "neighbours": 24, "J_meV": 0.17}, {"pair": "Fe–Fe", "distance_Å": 10.88, "neighbours": 6, "J_meV": -1.62}, {"pair": "Fe–Fe", "distance_Å": 10.88, "neighbours": 12, "J_meV": 0.13}]}, "structure": {"origin_choice": 2, "cell": {"a": 10.253}, "sites": [["Bi", "16c", 0, 0, 0], ["Fe", "16d", 0.5, 0.5, 0.5], ["O", "8a", 0.125, 0.125, 0.125], ["O", "48f", 0.4251, 0.125, 0.125]], "relaxed_in": "r²SCAN+U (U = 2.5 eV on Fe)", "starting_structure": "a guess, made by putting other elements into another crystal's structure, and relaxing or resizing it with learned potentials"}, "ground_state": {"method": "r²SCAN+U", "program": "dft", "energy_above_hull_meV_per_atom": 138, "magnetic_order": "ferromagnetic", "kind_of_order_is_decided_in_this_method": false}, "notes_on_the_results": {"notes": ["An oxide or a halide without a gap is often a false metal, whose couplings can be far from the real crystal's.", "In this calculation it is a metal. The moment on O2 (0.13 μB) counts as induced, and not as a spin. Induced moments are by Hirshfeld's partitioning.", "All of one atom's couplings add up to: Fe −12.4 meV. The model fades them out between 12 and 24 Å, and each sum is of the faded ones, though the chief couplings are given whole.", "Cooled in UppASD, the model ends in a spiral or canted state, 13 meV per spin below this order. In that state the Fe–Fe pairs at 7.25 Å that are parallel in this order have a mean cosine of −0.29, and the Fe–Fe pairs at 10.88 Å that are parallel in this order have a mean cosine of −0.32.", "In a classical Monte Carlo (UppASD) the cooled state orders at 21 K, against 50 K in mean field. Since that state isn't the collinear order that was calculated, neither of its temperatures is given as a value. Couplings from small turns may not hold so far from the calculated order, so they suggest only that turning some spins would lower it.", "The response is on a k-mesh of 343 points, with a smearing of 0.1 eV.", "A metal's distant couplings converge slowly. In our test on 142 metals of up to 16 atoms, by the force theorem, a k-mesh 1.5 times as fine, with the couplings faded out by 36 Å, changed the mean-field temperature by a median 1%. It changed those stiffnesses and magnon speeds that we would give as values by a median 3%, and one in ten by over 14%, and it reversed the order's stability against small turns in 9 of the metals.", "The remaining notes are on the crystal's structure and ground state.", "The magnetic order is undecided, since the lowest states are too close to rank with confidence.", "The Fe ions lie on a symmetry axis and, by a rough count from the net moment, may have their d level partly filled. Uniform strains that split it led to no clearly lower state, but no run started from a Jahn–Teller distortion that alternates from ion to ion. So r²SCAN+U could have missed a gap that needs such a distortion, or an order of the orbitals or charges.", "The crystal comes out as a metal with its U, which suits insulators: a U favours moments, and an order of charges or orbitals that would open a gap can be missed."]}, "run_times": {"this_property": ["r²SCAN single point (22 atoms, 4×4×4 k-mesh, spin-polarised, light settings): 21 s on 4 vCPUs (Intel Xeon).", "r²SCAN single point with exchange couplings (22 atoms, 7×7×7 k-mesh, spin-polarised): 13 min on 8 vCPUs (Intel Xeon).", "UppASD, classical Heisenberg Monte Carlo temperature scan with the model's ground state (4 spins and 1,684 couplings per cell, supercells of some thousands of spins): 9.8 min on 2 vCPUs (AMD EPYC).", "Together these used 2.0 vCPU-hours."]}}